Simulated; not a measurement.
{"material": "amorphous SiO₂/largely crystalline HfO₂ with an oxide layer of In", "family": "dipole layers between amorphous silica and largely crystalline hafnia", "design": {"dopant": "In", "codopant": null, "share": 50}, "added_cations_1e14_per_cm2": {"In": 7.26}, "method": "Learned potentials made this structure. NEP89 quenched the two films, and PET-MAD relaxed them, and then, with every mass set to 25 u, melted the middle of the stack at 5000 K, held it at 3200 K for 4.5 ps, cooled it to 1400 K in 9 ps and then to 100 K, and relaxed it. r²SCAN at 500 eV (PAW, Γ point, dipole correction) then relaxed it for up to 12 steps, towards 0.12 eV/Å. Atoms tagged 0 stayed where the potentials put them, and those tagged 2 moved as one body. The undoped stacks' and crystalline oxides' values were calculated beforehand in the DFT code, with the same PAW files. A threshold shift is the vacuum step of a blank, which is the same stack with a layer of HfO₂, less this stack's.", "check_against_measurements": "This method missed its check: for six elements, differences between mean shifts were 0.32 V off, where 0.25 was allowed and predicting no change gives 0.44. That supports a large change's direction, and not its size. The other quantities are unchecked. No measured shift was compared for In.", "limits": "There is no silicon channel, gate metal or fixed charge, and the layer was put at the interface by hand. The potentials have no explicit long-range electrostatics. PET-MAD's energies favour large dipoles more than r²SCAN's do, so it probably exaggerates differences between layers. The slab's free faces can set its gap. The melt's height is fixed by an assumed volume for each oxide, which the added thickness mostly repeats.", "note": "This is one small glass. Its step scatters from glass to glass by 0.6 to 1.2 V, depending on the layer, so only the mean of many is a prediction. A state's shares are as the DFT code divides it among the atoms, and another division would give other shares.", "zero_of_the_shifts": "The blank only adds HfO₂ to HfO₂, which should shift nothing, yet its vacuum step lies 0.26 ± 0.05 V from that of the stack with no layer, for an unknown cause. So the zero of these shifts is unsure by about that much, and those from the blank were mostly more negative than the measured ones. This layer's mean shift is negative from the blank and positive from the stack with no layer, so the calculation doesn't show which way it moves a threshold.", "threshold_shift_of_all_cells_V": {"mean": -0.026, "standard_error": 0.066, "cells": 124, "mean_from_the_stack_with_no_layer": 0.25}, "r2SCAN": {"vacuum_step_hafnia_less_silica_eV": -1.62, "slab_gap_eV": 2.91, "highest_filled_state_shares": {"Si": 0.02, "O": 0.95, "Hf": 0.01, "In": 0.02}, "lowest_empty_state_shares": {"Si": 0.04, "O": 0.56, "Hf": 0.03, "In": 0.37}, "threshold_shift_V": 0.247, "largest_force_left_eV_per_angstrom": 0.101, "dopants": {"In": {"effective_coordination_number": 4.49, "oxygen_bond_angstrom": 2.114, "share_of_its_oxygens_on_Si": 0.71, "share_of_its_oxygens_on_Hf": 0.39}}, "Si_O_Si_bridges": 37, "oxygens_on_one_Si": 22, "O_O_bonds": 0}, "structure_from_the_learned_potentials": {"cell_angstrom": [10.5, 10.5, 29.0], "elements": "Si Si Si O Si O Si O O O O Si Si Si Si O O Si O Si Si O O Si O Si O O Si O O Si O Si O Si Si O Si Si Si O O O O O O O O Si O O O O Si O O O O O O O O O O O O O O O O O O Hf Hf O O O O O O O O O Hf O O O O O O O O Hf O O O Hf O Hf O O Hf O Hf Hf Hf O O O Hf O O Hf Hf O O Hf O O Hf Hf O O O Hf Hf O O Hf Hf O Hf O O O O Hf Hf O O Hf O O O O In In O In In O O O O In O O In In O O In O", "tags": "10111100011101110101110110100110100001000111000001010100100100000101011121111211211122212221211122121122112222222211222211212111121121211212122111111111111111111111", "positions_angstrom": [[2.886, 6.906, 11.465], [4.583, 10.281, 6.208], [5.63, 5.978, 11.071], [0.781, 4.947, 16.584], [4.031, 10.034, 16.152], [8.205, 4.052, 10.19], [7.96, 3.932, 8.594], [3.571, 0.845, 5.451], [2.392, 4.998, 7.713], [0.202, 6.616, 14.167], [5.87, 6.896, 9.766], [8.587, 2.98, 16.34], [2.43, 1.911, 5.968], [2.604, 1.52, 11.432], [4.997, 2.994, 10.521], [2.962, 0.805, 10.003], [4.439, 0.126, 7.811], [1.477, 5.76, 13.703], [9.932, 1.533, 7.467], [8.422, 5.304, 11.235], [7.071, 1.987, 12.595], [4.42, 6.497, 12.047], [4.771, 2.489, 8.989], [6.902, 9.517, 13.465], [5.176, 4.558, 10.483], [3.667, 1.329, 8.613], [3.057, 6.609, 9.876], [2.744, 3.464, 5.539], [8.448, 7.494, 6.765], [10.469, 8.561, 16.349], [6.372, 0.627, 13.259], [3.612, 7.319, 6.496], [1.793, 5.893, 12.099], [7.721, 10.218, 6.027], [0.664, 5.128, 5.847], [2.115, 6.365, 8.544], [6.062, 6.389, 8.234], [6.243, 2.196, 11.196], [2.249, 4.91, 6.088], [8.604, 1.15, 8.32], [9.87, 1.815, 5.863], [1.0, 1.743, 11.576], [5.602, 8.634, 13.276], [8.868, 6.589, 10.379], [9.361, 3.34, 5.526], [0.924, 1.578, 5.398], [7.606, 2.42, 8.136], [9.434, 7.773, 8.043], [8.337, 8.736, 5.725], [9.945, 7.45, 9.54], [4.711, 6.505, 7.374], [3.644, 2.794, 11.46], [7.852, 10.403, 7.64], [6.437, 3.079, 13.62], [9.651, 4.77, 6.269], [9.295, 4.494, 7.842], [0.669, 6.434, 9.234], [6.132, 10.405, 5.682], [3.072, 6.178, 5.439], [9.408, 4.796, 12.366], [4.128, 8.732, 5.909], [7.008, 7.414, 7.459], [8.808, 6.131, 5.935], [6.715, 4.896, 8.224], [2.352, 7.602, 7.505], [7.978, 9.45, 12.237], [8.712, 0.802, 5.284], [10.264, 8.779, 10.42], [2.51, 1.845, 7.595], [8.978, 0.803, 9.843], [6.985, 5.748, 11.916], [1.267, 4.089, 13.901], [8.609, 1.608, 23.643], [8.518, 6.72, 19.39], [3.285, 10.132, 19.602], [2.37, 8.248, 18.892], [0.003, 10.173, 13.414], [8.579, 3.358, 21.688], [10.417, 6.772, 18.432], [7.339, 8.352, 19.281], [0.924, 8.594, 23.716], [9.651, 1.641, 20.02], [9.253, 1.76, 15.534], [9.835, 4.908, 20.061], [4.734, 5.096, 22.173], [8.613, 8.6, 23.652], [8.576, 10.347, 21.696], [9.553, 10.475, 17.887], [5.853, 3.349, 21.876], [3.363, 1.6, 23.655], [8.582, 6.858, 21.687], [6.083, 6.327, 15.467], [0.609, 6.852, 21.887], [0.402, 1.603, 18.215], [8.507, 4.427, 15.6], [4.65, 5.042, 20.13], [3.365, 8.591, 23.643], [7.323, 6.849, 23.269], [4.308, 1.497, 19.91], [9.989, 5.104, 22.174], [1.534, 3.057, 19.146], [4.574, 8.691, 20.134], [7.318, 3.354, 23.269], [3.33, 6.83, 21.695], [3.868, 6.863, 19.462], [8.172, 10.266, 19.38], [9.989, 8.599, 22.186], [3.324, 10.353, 21.698], [3.324, 3.34, 21.689], [3.363, 5.087, 23.649], [9.99, 1.602, 22.181], [0.922, 1.602, 23.711], [0.92, 5.102, 23.707], [7.321, 10.351, 23.277], [9.54, 10.304, 11.476], [7.651, 9.325, 14.915], [0.601, 3.352, 21.89], [2.074, 10.347, 23.286], [6.174, 8.597, 23.7], [0.602, 10.349, 21.903], [3.525, 3.486, 19.496], [0.476, 8.766, 18.312], [6.168, 5.1, 23.698], [6.971, 2.707, 16.691], [8.61, 5.108, 23.64], [8.262, 3.323, 19.665], [0.723, 4.896, 18.548], [4.017, 10.458, 17.752], [5.202, 6.996, 18.098], [2.073, 6.843, 23.28], [6.507, 8.098, 17.199], [6.759, 10.17, 17.755], [4.732, 1.601, 22.179], [4.924, 0.856, 15.749], [6.17, 1.606, 23.702], [7.077, 1.692, 19.32], [1.427, 0.075, 18.992], [4.741, 8.595, 22.176], [5.639, 1.47, 17.803], [5.848, 10.35, 21.892], [1.42, 1.995, 16.598], [2.073, 3.348, 23.278], [5.855, 6.846, 21.878], [4.428, 3.086, 17.815], [2.616, 8.386, 12.015], [2.641, 9.884, 15.389], [10.347, 3.078, 12.704], [4.582, 1.831, 13.954], [9.375, 3.177, 17.838], [9.499, 10.166, 15.382], [6.234, 4.331, 15.37], [2.568, 5.376, 18.861], [8.182, 6.97, 17.252], [4.165, 3.581, 14.97], [7.421, 5.06, 19.31], [1.951, 9.561, 13.51], [3.109, 0.767, 12.82], [8.67, 1.771, 12.463], [4.629, 7.184, 14.331], [2.255, 3.649, 15.752], [2.812, 6.211, 14.54], [4.871, 8.669, 15.984], [9.73, 6.393, 15.94], [9.756, 8.756, 19.957]]}, "structure_after_r2SCAN": {"cell_angstrom": [10.5, 10.5, 29.0], "elements": "Si Si Si O Si O Si O O O O Si Si Si Si O O Si O Si Si O O Si O Si O O Si O O Si O Si O Si Si O Si Si Si O O O O O O O O Si O O O O Si O O O O O O O O O O O O O O O O O O Hf Hf O O O O O O O O O Hf O O O O O O O O Hf O O O Hf O Hf O O Hf O Hf Hf Hf O O O Hf O O Hf Hf O O Hf O O Hf Hf O O O Hf Hf O O Hf Hf O Hf O O O O Hf Hf O O Hf O O O O In In O In In O O O O In O O In In O O In O", "tags": "10111100011101110101110110100110100001000111000001010100100100000101011121111211211122212221211122121122112222222211222211212111121121211212122111111111111111111111", "positions_angstrom": [[2.958, 6.783, 11.386], [4.583, 10.281, 6.208], [5.725, 5.895, 11.065], [0.819, 4.731, 16.315], [4.061, 9.836, 15.925], [8.221, 4.039, 10.183], [7.96, 3.932, 8.594], [3.571, 0.845, 5.451], [2.392, 4.998, 7.713], [0.318, 6.482, 13.939], [5.906, 6.845, 9.781], [8.633, 2.792, 16.098], [2.43, 1.911, 5.968], [2.648, 1.411, 11.433], [5.095, 2.891, 10.52], [2.978, 0.766, 9.978], [4.439, 0.126, 7.811], [1.593, 5.588, 13.556], [9.932, 1.533, 7.467], [8.498, 5.261, 11.24], [7.159, 1.857, 12.463], [4.472, 6.37, 11.995], [4.771, 2.489, 8.989], [6.934, 9.389, 13.276], [5.287, 4.45, 10.541], [3.667, 1.329, 8.613], [3.134, 6.563, 9.803], [2.744, 3.464, 5.539], [8.448, 7.494, 6.765], [10.5, 8.294, 16.079], [6.446, 0.513, 13.136], [3.612, 7.319, 6.496], [1.909, 5.702, 11.957], [7.721, 10.218, 6.027], [0.664, 5.128, 5.847], [2.115, 6.365, 8.544], [6.062, 6.389, 8.234], [6.366, 2.035, 11.046], [2.249, 4.91, 6.088], [8.604, 1.15, 8.32], [9.87, 1.815, 5.863], [1.055, 1.68, 11.552], [5.63, 8.529, 13.048], [8.919, 6.568, 10.399], [9.361, 3.34, 5.526], [0.924, 1.578, 5.398], [7.606, 2.42, 8.136], [9.434, 7.773, 8.043], [8.337, 8.736, 5.725], [9.968, 7.424, 9.524], [4.711, 6.505, 7.374], [3.812, 2.605, 11.549], [7.852, 10.403, 7.64], [6.526, 2.98, 13.436], [9.651, 4.77, 6.269], [9.295, 4.494, 7.842], [0.686, 6.402, 9.242], [6.132, 10.405, 5.682], [3.072, 6.178, 5.439], [9.48, 4.684, 12.335], [4.128, 8.732, 5.909], [7.008, 7.414, 7.459], [8.808, 6.131, 5.935], [6.715, 4.896, 8.224], [2.352, 7.602, 7.505], [8.038, 9.359, 12.08], [8.712, 0.802, 5.284], [10.358, 8.751, 10.36], [2.51, 1.845, 7.595], [9.01, 0.794, 9.822], [7.068, 5.721, 11.933], [1.401, 3.928, 13.77], [8.595, 1.301, 23.33], [8.535, 6.454, 19.09], [3.298, 9.824, 19.309], [2.41, 7.964, 18.58], [0.015, 10.055, 13.322], [8.565, 3.051, 21.375], [10.456, 6.499, 18.194], [7.363, 8.09, 18.967], [0.91, 8.287, 23.403], [9.654, 1.326, 19.699], [9.311, 1.583, 15.292], [9.826, 4.624, 19.772], [4.719, 4.789, 21.86], [8.598, 8.293, 23.339], [8.562, 10.04, 21.383], [9.583, 10.221, 17.547], [5.839, 3.042, 21.563], [3.349, 1.293, 23.342], [8.568, 6.551, 21.374], [6.209, 6.22, 15.216], [0.595, 6.545, 21.574], [0.45, 1.339, 17.908], [8.565, 4.234, 15.356], [4.656, 4.74, 19.815], [3.35, 8.284, 23.33], [7.309, 6.542, 22.956], [4.335, 1.218, 19.622], [9.975, 4.797, 21.861], [1.521, 2.777, 18.903], [4.586, 8.38, 19.826], [7.303, 3.046, 22.956], [3.316, 6.522, 21.382], [3.904, 6.557, 19.126], [8.208, 10.016, 19.081], [9.975, 8.292, 21.873], [3.309, 10.046, 21.385], [3.31, 3.033, 21.376], [3.348, 4.78, 23.336], [9.975, 1.294, 21.868], [0.908, 1.295, 23.398], [0.905, 4.795, 23.394], [7.306, 10.044, 22.964], [9.612, 10.254, 11.402], [7.648, 9.118, 14.734], [0.587, 3.044, 21.577], [2.06, 10.04, 22.973], [6.159, 8.29, 23.387], [0.588, 10.042, 21.59], [3.505, 3.194, 19.208], [0.522, 8.483, 18.015], [6.154, 4.793, 23.385], [7.029, 2.531, 16.49], [8.595, 4.801, 23.327], [8.279, 3.063, 19.36], [0.72, 4.616, 18.259], [4.1, 10.213, 17.522], [5.226, 6.723, 17.761], [2.058, 6.536, 22.967], [6.56, 7.841, 16.89], [6.811, 9.946, 17.465], [4.718, 1.294, 21.866], [4.924, 0.664, 15.507], [6.156, 1.299, 23.389], [7.095, 1.428, 19.07], [1.459, -0.206, 18.671], [4.726, 8.288, 21.863], [5.666, 1.227, 17.569], [5.834, 10.043, 21.579], [1.513, 1.816, 16.351], [2.059, 3.04, 22.964], [5.841, 6.539, 21.565], [4.385, 2.804, 17.509], [2.665, 8.236, 11.972], [2.615, 9.634, 15.305], [10.373, 2.945, 12.745], [4.649, 1.724, 13.75], [9.449, 2.962, 17.573], [9.48, 9.957, 15.229], [6.308, 4.21, 15.176], [2.581, 5.077, 18.54], [8.241, 6.717, 16.974], [4.288, 3.478, 14.779], [7.435, 4.789, 18.989], [1.921, 9.374, 13.434], [3.107, 0.58, 12.775], [8.752, 1.65, 12.388], [4.69, 7.053, 14.123], [2.422, 3.5, 15.619], [2.899, 6.048, 14.423], [4.916, 8.489, 15.733], [9.786, 6.18, 15.652], [9.773, 8.5, 19.645]]}, "run_times": ["melt and quench of 2 cells with the learned potential PET-MAD, 64 runs (164 atoms): 2,241 to 4,167 s each on 4 vCPUs (AMD EPYC, Intel Xeon).", "r²SCAN relaxation, 127 runs (164 atoms): 98 to 1,196 s each on 16 vCPUs (AMD EPYC, Intel Xeon).", "HSE06 single point, 4 runs (164 atoms): 420 to 508 s each on 16 vCPUs (AMD EPYC)."]}